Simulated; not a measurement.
{"formula": "CuPdS2", "space_group": "Pmna", "property": "plasma frequency and Fermi velocity", "method": {"name": "r²SCAN", "program": "The DFT code and BoltzTraP2 26.3.1", "known_error": "In our tests on 28 metals, its plasma frequencies missed the measured ones by 13% in the median and were mostly too high, most of all in the magnets Fe and FeSn, at 1.7 and 2.6 times the measured."}, "notes": ["BoltzTraP2 interpolated the bands from 240 irreducible k-points. The sums over the Fermi surface are at 300 K, without spin–orbit coupling. The plasma frequency is Drude's, unscreened. All electrons are taken to have one mean free path λ, which isn't calculated. Correlations that make electrons heavier are left out."], "structure": {"cell": {"a": 6.075, "b": 4.818, "c": 5.016}, "sites": [["Cu", "2a", 0, 0, 0], ["Pd", "2c", 0.5, 0.5, 0], ["S", "4g", 0.25, 0.2417, 0.25]], "relaxed_in": "r²SCAN", "starting_structure": "a calculated one, made by putting other elements into a structure from the Materials Project or the Crystallography Open Database and relaxing it with the learned potential PET-OMat"}, "values": {"plasma_frequency_eV": 2.91, "rms_fermi_velocity_1e5_m_per_s": 4.56, "resistivity_times_mean_free_path_1e-16_ohm_m2": 27.3, "lowest_plasma_frequency_eV": 2.37, "highest_plasma_frequency_eV": 3.37, "resistivity_times_mean_free_path_along_best_axis_1e-16_ohm_m2": 21.0, "resistivity_times_mean_free_path_along_worst_axis_1e-16_ohm_m2": 39.3}, "ground_state": {"method": "r²SCAN", "program": "dft", "energy_above_hull_meV_per_atom": 35, "magnetic_order": "none"}, "notes_on_the_results": {"notes": ["The plasma frequency is 3.37 eV along a, 2.92 along c and 2.37 along b, with a root mean square of 2.91. On their own k-mesh, these sums have 0.29 states per eV and atom at the Fermi level.", "The resistivity times λ is 21.0 × 10⁻¹⁶ Ω m² along a, 27.2 along c and 39.3 along b, with a harmonic mean of 27.3."]}, "run_times": {"this_property": ["r²SCAN single point with band energies (8 atoms, 300 k-points, bands at 96 k-points): 16 s on 4 vCPUs (AMD EPYC).", "r²SCAN single point with band energies, 2 runs (8 atoms, 300 k-points): 8 s (bands at 240 k-points) and 11 s (bands at 320 k-points) on 16 vCPUs (AMD EPYC).", "BoltzTraP2, band interpolation and Boltzmann transport, 2 runs (8 atoms): 5 s (3 bands, 96 irreducible k-points) and 5 s (4 bands, 240 irreducible k-points) on 4 vCPUs (Intel Xeon).", "Together these used 6.8 vCPU-minutes."]}}